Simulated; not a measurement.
{"formula": "CaMnPdAs2", "space_group": "I-4m2", "property": "Bader charges", "method": {"name": "r²SCAN, with Bader's analysis of the density", "program": "our DFT code", "known_error": "In our tests on over 100 crystals, our DFT code's and VASP's mean charges of an element differed by 0.01 e in the median, and by about 0.3 e at most, in perchlorates, where our DFT code's match a calculation with all the electrons."}, "notes": ["A Bader charge is not an oxidation state: in a salt it's usually smaller, and in an alloy it also counts how the atoms share the space.", "Our own script averages the atoms' charges, and gives any maximum of the density on a bond between two like atoms of a non-metal or metalloid to those atoms.", "Electrons between the atoms, as in an electride, count as an atom's unless the density has a maximum there.", "The remaining notes are on the crystal's structure and ground state.", "r²SCAN can give a metal moments that are too large, or that the real one lacks, and can choose the wrong order."], "values": {"mean_charges_e": {"Ca": 1.45, "Mn": 0.82, "Pd": -0.5, "As": -0.88}, "mean_basin_volumes_Å3": {"Ca": 14.2, "Mn": 13.1, "Pd": 20.4, "As": 24.4}}, "structure": {"cell": {"a": 4.137, "c": 11.257}, "sites": [["Ca", "2a", 0, 0, 0], ["Mn", "2c", 0, 0.5, 0.25], ["Pd", "2d", 0, 0.5, 0.75], ["As", "4e", 0, 0, 0.3815]], "relaxed_in": "r²SCAN", "starting_structure": "a calculated one from the Alexandria database"}, "ground_state": {"method": "r²SCAN", "program": "our DFT code", "energy_above_hull_meV_per_atom": 88, "magnetic_order": "ferromagnetic"}, "run_times": {"this_property": ["Our DFT code, r²SCAN single point with Bader charges (5 atoms, 12×12×12 k-mesh, spin-polarised): 4.2 min on 4 vCPUs (Intel Xeon)."]}}